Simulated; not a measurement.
{"film": "amorphous Ga–Zn oxide (Ga:Zn = 2:1)", "defect": "one H in an oxygen vacancy", "method": "Plane-wave PAW DFT in VASP 6.6.1, with the potentials In_d, Ga_d_GW, Zn, O and H, at 450 eV, in a periodic amorphous cell of about 72 metal atoms, made self-consistent at the one k-point (¼, ¼, ¼). Each run begins with a rough one in PBEsol, which in a charged cell gives a BRMIX warning, as it starts from neutral atoms. Every run is a single point at a structure that r²SCAN relaxed in our DFT code, in a cell that a learned potential had quenched. A defect's structure is a minimum from a search about one site. It needn't be the lowest there, nor its charge the stable one. The cell has one defect for about 100 O, and a uniform background cancels any charge. Its O are matched to the perfect film's by the least movement, which also names any vacant site, and a distance from the defect is from the nearest of that site and its H. r²SCAN and LAK are meta-GGAs, and HSE06 is a screened hybrid. A hyperfine coupling, as ESR or ENDOR sees it, is between the cell's one unpaired electron and a nucleus, with the atoms at rest, scalar relativity and no spin–orbit coupling. It has an isotropic (Fermi contact) part and a dipolar one, and its principal values include both. The core's polarisation is included for O, and left out for the metals. The nuclear g-factors are 5.586 for ¹H, −0.758 for ¹⁷O, 1.231 for ¹¹⁵In, 1.344 for ⁶⁹Ga and 0.350 for ⁶⁷Zn, from PySCF's table. An atom's spin is that within its own sphere, so the atoms' spins add up to less than one, and H's small sphere holds only about 37% of a neutral H atom's. The spread is the share of the atoms over which the spin lies, by the participation ratio of their spins' sizes. The pattern's standard deviation is that in field of all the ESR lines together, resolved splittings included, from the couplings of all the cell's In, Ga and H, taken as those isotopes, over all directions, at a g of 2 and in a much greater field. It isn't one line's width, and where one nucleus gives most of it, ESR may see separate lines. In, Ga and Zn count as bonded to O within 2.65, 2.35 and 2.5 Å, and to H within 2.45, 2.2 and 2.25, and H to O within 1.3.", "film's_making": "The film is modelled by 8 cubic, periodic and stoichiometric cells of 168 atoms, with no surface and no hydrogen of their own. A learned potential cooled each from a melt, at 10 K/ps from 1,900 to 700 K, at no pressure. r²SCAN relaxed the cells to zero pressure, though a cube keeps a shear stress of about 1 GPa, and aged them: it put a vacancy (neutral, and +2) or a proton at each O, or a hydride beside each metal atom, relaxed, undid that and relaxed again, and kept any form that was over 0.04 eV lower with no O–O or metal–metal bond. A wider search can still find lower ones. A sputtered or ALD film isn't made so, and its structure may differ.", "known_errors": "Such a form is almost never the stable one, and many sites have none. Of about 2,100, 99% lay over the mean of the two neighbouring charges in HSE06, and a neutral H atom by 1.7 to 3.2 eV. In eight small radicals in r²SCAN, each element's largest principal values were on average within 3% of those of PySCF with all electrons. In another, whose spin lies in a p orbital of O, r²SCAN's isotropic part there was 50% too large, and HSE06's 4%. At a Zn with spin in its d shell, the core's term that is left out can exceed the isotropic coupling. In six defects' cells in r²SCAN, four k-points moved the largest isotropic coupling by at most 3%, though in three the gap closed, so a larger cell, which wasn't tried, might not hold the electron so. LAK's and HSE06's values are at r²SCAN's structure, and would differ at their own. No second code has repeated a film.", "lab_check": "Against the largest principal values at ten nuclei, of interstitial Zn in ZnSe, H in CaF₂, muonium in MgO and the radicals ZnH, GaO and InO, HSE06's median miss was 5%, with eight within 30%, which passes our bars of 15% and three quarters. r²SCAN's was 5%, and LAK's 6%. But the only Ga and In among them, in GaO and InO, were 46 and 68% too small in HSE06, 30 and 44% in r²SCAN, and 10 and 12% in LAK. We found no measured coupling of a vacancy, or in a film.", "series": "Hyperfine couplings: single H atoms in oxygen vacancies in amorphous Ga–Zn oxide (Ga:Zn = 2:1)", "cell": {"name": "cell 3, site 167", "atoms_with_no_defect": "Ga48 Zn24 O96", "side_Å": 12.69, "film's_density_g/cm³": 5.08}, "charge": "0", "hydrogen_is": "H on metal", "metals_about_the_vacant_site_in_the_perfect_film": "Ga3", "atoms_within_4_Å_of_the_defect_or_described_below,_by_their_numbers_in_this_cell,_xyz_in_Å": "the vacant site: 0.21 0.37 0.33; H 167: 0.00 0.00 0.00; Ga 14: -0.67 1.54 0.04; Ga 26: 1.00 -0.74 -1.13; O 74: 0.77 1.61 1.58; O 162: -1.68 1.11 -1.56; O 99: 1.08 -2.40 -0.23; Ga 1: 0.58 0.27 2.98; O 155: -0.30 -1.61 -2.26; O 120: 0.21 2.84 -0.99; Zn 62: 2.89 0.90 1.01; O 133: 2.83 -0.31 -0.49; O 97: 1.17 0.55 -2.54; O 150: -0.55 -1.16 2.74; O 127: -1.91 2.43 1.10; O 116: 2.25 -0.43 2.55; Zn 68: -0.22 1.90 -2.68; O 126: -3.26 0.14 0.65; Zn 61: -0.61 -3.16 -1.16; Ga 45: 1.40 3.36 1.75; Ga 18: -3.36 0.59 -1.17; O 102: 3.00 3.01 0.84; Zn 66: -1.28 1.40 4.24; Ga 29: 2.22 1.19 6.01; Zn 67: 0.40 -2.77 3.12; O 123: 0.96 0.24 5.07", "electrons": "one more than O²⁻, OH⁻, H⁻ and H₂ need", "energy_over_the_mean_of_the_two_neighbouring_charges'_forms_in_HSE06_in_dft,_which_is_positive_if_this_form_is_never_the_stable_one_eV": 0.5, "spin's_spread": {"r²SCAN": 0.041, "LAK": 0.04, "HSE06": 0.037}, "atom_with_the_most_spin_in_its_sphere": {"r²SCAN": "Zn 66", "LAK": "Zn 66", "HSE06": "Zn 66"}, "nuclei,_which_are_any_H_and_the_atoms_with_the_most_spin_or_contact_density": [{"nucleus": "¹H of atom 167", "neighbours_(and_how_many_O_each_metal_has)": "Ga at 1.68 Å (4 O), Ga at 1.68 Å (4 O); nearest O at 2.39 and 2.55 Å", "spin_in_s,_p_and_d": {"r²SCAN": "0.002 0.000 0.000", "LAK": "0.002 0.000 0.000", "HSE06": "0.001 0.000 0.000"}, "isotropic_coupling_MHz": {"r²SCAN": 7.7, "LAK": 6.7, "HSE06": 5.8}, "principal_values_MHz": {"r²SCAN": [6.2, 6.9, 10.1], "LAK": [5.2, 5.9, 9.2], "HSE06": [4.3, 4.9, 8.3]}}, {"nucleus": "⁶⁷Zn of atom 66", "neighbours": "O at 1.89, 1.96 and 2.19 Å; nearest metal Ga at 2.52 Å", "from_the_defect_Å": 4.31, "in_the_perfect_film": "O at 1.93, 1.98, 2.02 and 2.11 Å; nearest metal Ga at 3.02 Å", "moved_from_there_Å": 0.62, "spin_in_s,_p_and_d": {"r²SCAN": "0.115 0.073 -0.004", "LAK": "0.122 0.078 -0.007", "HSE06": "0.122 0.075 -0.002"}, "isotropic_coupling_MHz": {"r²SCAN": 531, "LAK": 540, "HSE06": 545}, "principal_values_MHz": {"r²SCAN": [518, 520, 554], "LAK": [526, 528, 564], "HSE06": [531, 533, 569]}}, {"nucleus": "⁶⁹Ga of atom 1", "neighbours": "O at 1.84, 1.86, 1.94 and 2.13 Å; nearest metal Zn at 2.52 Å", "from_the_defect_Å": 2.67, "in_the_perfect_film": "O at 1.82, 1.83, 1.85 and 1.86 Å; nearest metal Zn at 2.93 Å", "moved_from_there_Å": 0.87, "spin_in_s,_p_and_d": {"r²SCAN": "0.054 0.058 0.016", "LAK": "0.055 0.059 0.015", "HSE06": "0.060 0.063 0.018"}, "isotropic_coupling_MHz": {"r²SCAN": 1054, "LAK": 1054, "HSE06": 1151}, "principal_values_MHz": {"r²SCAN": [1008, 1010, 1143], "LAK": [1004, 1006, 1151], "HSE06": [1103, 1104, 1248]}}, {"nucleus": "¹⁷O of atom 150", "neighbours_(and_how_many_O_each_metal_has)": "Ga at 1.84 Å (4 O), Zn at 1.91 Å (4 O), Zn at 1.99 Å (5 O)", "from_the_defect_Å": 2.96, "in_the_perfect_film": "Ga at 1.82 Å (4 O), Zn at 1.94 Å (4 O), Zn at 1.98 Å (4 O)", "moved_from_there_Å": 0.26, "spin_in_s,_p_and_d": {"r²SCAN": "0.007 0.081 0.000", "LAK": "0.007 0.080 0.000", "HSE06": "0.008 0.078 0.000"}, "isotropic_coupling_MHz": {"r²SCAN": -63.2, "LAK": -64.9, "HSE06": -62.7}, "principal_values_MHz": {"r²SCAN": [-46.9, -47.1, -95.5], "LAK": [-50.0, -50.4, -94.5], "HSE06": [-46.6, -46.9, -94.5]}}, {"nucleus": "¹⁷O of atom 123", "neighbours_(and_how_many_O_each_metal_has)": "Ga at 1.84 Å (4 O), Ga at 1.87 Å (4 O), Ga at 2.13 Å (4 O)", "from_the_defect_Å": 4.8, "in_the_perfect_film": "Ga at 1.82 Å (4 O), Ga at 1.84 Å (4 O), Zn at 2.11 Å (4 O)", "moved_from_there_Å": 0.52, "spin_in_s,_p_and_d": {"r²SCAN": "0.017 0.061 0.000", "LAK": "0.016 0.065 0.000", "HSE06": "0.018 0.059 0.000"}, "isotropic_coupling_MHz": {"r²SCAN": -155, "LAK": -155, "HSE06": -160}, "principal_values_MHz": {"r²SCAN": [-143, -143, -179], "LAK": [-144, -144, -179], "HSE06": [-148, -148, -185]}}, {"nucleus": "⁶⁹Ga of atom 29", "neighbours": "O at 1.81, 1.82, 1.84 and 1.87 Å; nearest metal Ga at 3.04 Å", "from_the_defect_Å": 6.08, "in_the_perfect_film": "O at 1.82, 1.82, 1.83 and 1.88 Å; nearest metal Ga at 3.06 Å", "moved_from_there_Å": 0.14, "spin_in_s,_p_and_d": {"r²SCAN": "0.004 0.004 0.001", "LAK": "0.004 0.003 0.001", "HSE06": "0.004 0.004 0.001"}, "isotropic_coupling_MHz": {"r²SCAN": 85.3, "LAK": 73.4, "HSE06": 75.8}, "principal_values_MHz": {"r²SCAN": [81.9, 82.6, 91.4], "LAK": [70.0, 70.5, 79.5], "HSE06": [72.4, 73.0, 82.0]}}, {"nucleus": "⁶⁷Zn of atom 67", "neighbours": "O at 1.91, 1.93, 2.02 and 2.04 Å; nearest metal Ga at 3.05 Å", "from_the_defect_Å": 4.2, "in_the_perfect_film": "O at 1.94, 1.94, 1.99 and 2.03 Å; nearest metal Ga at 2.93 Å", "moved_from_there_Å": 0.12, "spin_in_s,_p_and_d": {"r²SCAN": "0.004 0.002 0.002", "LAK": "0.004 0.002 0.002", "HSE06": "0.004 0.002 0.001"}, "isotropic_coupling_MHz": {"r²SCAN": 19.6, "LAK": 17.3, "HSE06": 16.7}, "principal_values_MHz": {"r²SCAN": [18.8, 19.0, 21.0], "LAK": [16.6, 16.7, 18.7], "HSE06": [16.1, 16.2, 18.0]}}], "ESR_pattern's_standard_deviation_mT": {"whole": {"r²SCAN": 42.4, "LAK": 42.3, "HSE06": 46.2}, "without_the_nucleus_that_adds_most": {"r²SCAN": 4.4, "LAK": 3.8, "HSE06": 3.8}}, "run_times": ["r²SCAN single point with spin, and hyperfine couplings, in VASP (168 atoms): 2,104 s on 16 vCPUs (AMD EPYC).", "LAK single point with spin, and hyperfine couplings, in VASP (168 atoms): 2,505 s on 16 vCPUs (AMD EPYC).", "HSE06 single point with spin, and hyperfine couplings, in VASP (168 atoms): 4,100 s on 32 vCPUs (Intel Xeon)."]}